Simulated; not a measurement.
{"formula": "Nb4AuInC2", "space_group": "P-6m2", "property": "Bader charges", "method": {"name": "r²SCAN, with Bader's analysis of the density", "program": "our DFT code", "known_error": "In our tests on over 100 crystals, our DFT code's and VASP's mean charges of an element differed by 0.01 e in the median, and by about 0.3 e at most, in perchlorates, where our DFT code's match a calculation with all the electrons."}, "notes": ["Sites are numbered by element in the order of the structure's list, and are given only where an element's atoms differ by 0.05 e or more.", "A Bader charge is not an oxidation state: in a salt it's usually smaller, and in an alloy it also counts how the atoms share the space.", "Our own script averages the atoms' charges, and gives any maximum of the density on a bond between two like atoms of a non-metal or metalloid to those atoms.", "Electrons between the atoms, as in an electride, count as an atom's unless the density has a maximum there.", "The values leave out spin–orbit coupling."], "values": {"mean_charges_e": {"Nb": 1.35, "Au": -1.08, "In": -0.53, "C": -1.9}, "charges_of_unlike_sites_e": {"Nb1": 1.19, "Nb2": 1.51}, "mean_basin_volumes_Å3": {"Nb": 13.7, "Au": 22.8, "In": 23.0, "C": 11.3}}, "structure": {"cell": {"a": 3.177, "c": 14.081}, "sites": [["Nb", "2g", 0, 0, 0.3278], ["Nb", "2h", "1/3", "2/3", 0.1589], ["Au", "1a", 0, 0, 0], ["In", "1d", "1/3", "2/3", 0.5], ["C", "2i", "2/3", "1/3", 0.2423]], "relaxed_in": "r²SCAN", "starting_structure": "a calculated one from the Open Quantum Materials Database"}, "ground_state": {"method": "r²SCAN", "program": "our DFT code", "energy_above_hull_meV_per_atom": 4, "magnetic_order": "none"}, "run_times": {"this_property": ["Our DFT code, r²SCAN single point with Bader charges (8 atoms, 1,024 k-points): 30 s on 4 vCPUs (AMD EPYC)."]}}